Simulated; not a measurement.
{"formula": "GaAl3N4", "space_group": "Cm", "property": "Bader charges", "method": {"name": "r²SCAN, with Bader's analysis of the density", "program": "our DFT code", "known_error": "In our tests on over 100 crystals, our DFT code's and VASP's mean charges of an element differed by 0.01 e in the median, and by about 0.3 e at most, in perchlorates, where our DFT code's match a calculation with all the electrons."}, "notes": ["Sites are numbered by element in the order of the structure's list, and are given only where an element's atoms differ by 0.05 e or more.", "A Bader charge is not an oxidation state: in a salt it's usually smaller, and in an alloy it also counts how the atoms share the space.", "Our own script averages the atoms' charges, and gives any maximum of the density on a bond between two like atoms of a non-metal or metalloid to those atoms.", "The remaining notes are on the crystal's structure and ground state.", "The gap in r²SCAN is typically 20 to 30% too narrow, by our tests."], "values": {"mean_charges_e": {"Ga": 1.65, "Al": 2.49, "N": -2.28}, "charges_of_unlike_sites_e": {"N1": -2.28, "N2": -2.07, "N3": -2.48, "N4": -2.27}, "mean_basin_volumes_Å3": {"Ga": 8.9, "Al": 3.8, "N": 16.2}}, "structure": {"cell": {"a": 11.437, "b": 3.125, "c": 5.41, "beta": 118.23}, "sites": [["Ga", "2a", 0, 0, 0], ["Al", "2a", 0.2479, 0, 0.5825], ["Al", "2a", 0.4992, 0, 0.4999], ["Al", "2a", 0.7503, 0, 0.0836], ["N", "2a", 0.1937, 0, 0.1936], ["N", "2a", 0.4357, 0, 0.7633], ["N", "2a", 0.6886, 0, 0.6899], ["N", "2a", 0.9389, 0, 0.2791]], "relaxed_in": "r²SCAN", "starting_structure": "an ordered model of a disordered alloy, made by putting other elements into a structure from the Materials Project or the Crystallography Open Database and relaxing it with the learned potential PET-OMat"}, "ground_state": {"method": "r²SCAN", "program": "our DFT code", "energy_above_hull_meV_per_atom": 5, "magnetic_order": "none"}, "run_times": {"this_property": ["Our DFT code, r²SCAN single point with Bader charges (8 atoms, 480 k-points): 12 s on 4 vCPUs (AMD EPYC)."]}}